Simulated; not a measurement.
{"formula": "Sr2TaN3", "space_group": "Cmcm", "property": "electric field gradients and quadrupole couplings", "method": {"name": "r²SCAN", "program": "dft", "known_error": "In our tests on 74 crystals, 83 quadrupole couplings of various elements lay typically 10% from the measured ones, and within 25% four times in five, though small ones can be far off."}, "notes": ["The gradients are for atoms at rest. Vzz is the tensor's principal value of largest size. A coupling is the size of eQVzz/h, for the isotope's tabulated quadrupole moment Q (Stone, IAEA, INDC(NDS)-0833, 2021). A site's number counts its element's sites in the structure's order.", "Spin–orbit coupling is left out, which can move the gradients at and beside Ta. In our tests it moved some heavy elements' by next to nothing, and Bi's in Bi₂Se₃ by over half.", "The remaining notes are on the crystal's structure and ground state.", "The gap in r²SCAN is typically 20 to 30% too narrow, by our tests."], "caution": "The crystal's structure or ground state is in some doubt; see the notes after the results.", "structure": {"cell": {"a": 9.955, "b": 6.784, "c": 5.739}, "sites": [["Sr", "8g", 0.1672, 0.1549, 0.25], ["Ta", "4c", 0, 0.5923, 0.25], ["N", "4c", 0, 0.8689, 0.25], ["N", "8e", 0.3605, 0, 0]], "relaxed_in": "r²SCAN", "starting_structure": "a calculated one from the Alexandria database"}, "values": {"sites": {"Sr": {"Vzz_1e21_V_per_m2": -5.85, "asymmetry": 0.08, "isotope": "87Sr", "quadrupole_coupling_size_MHz": 43.1, "highest_NQR_line_MHz": 7.18}, "Ta": {"Vzz_1e21_V_per_m2": 17.4, "asymmetry": 0.34, "isotope": "181Ta", "quadrupole_coupling_size_MHz": 1336, "highest_NQR_line_MHz": 283}, "N1": {"Vzz_1e21_V_per_m2": -3.38, "asymmetry": 0.09, "Vzz_axis": "along b (towards a neighbouring Ta)", "isotope": "14N", "quadrupole_coupling_size_MHz": 1.67, "highest_NQR_line_MHz": 1.29}, "N2": {"Vzz_1e21_V_per_m2": 0.87, "asymmetry": 0.7, "Vzz_axis": "at 89° to its shortest bond (to Ta)", "isotope": "14N", "quadrupole_coupling_size_MHz": 0.428, "highest_NQR_line_MHz": 0.396}}}, "ground_state": {"method": "r²SCAN", "program": "dft", "energy_above_hull_meV_per_atom": 50, "magnetic_order": "none"}, "notes_on_the_results": {"notes": ["By Löwdin's projections, N1's p orbital along the axis of Vzz holds 1.40 electrons, and the two across it 1.37 each on average; N2's p orbital along the axis of Vzz holds 1.43 electrons, and the two across it 1.41 each on average. These counts move charge from anions to cations, so they compare only between sites with like neighbours, and to about 0.03 electron. In our tests an imbalance of under 0.2 electron followed the gradient poorly.", "The remaining notes are on the crystal's structure and ground state.", "The crystal lies 50 meV per atom above another structure of this formula, a measured one (COD 1531138) in space group C2/c."]}, "run_times": {"this_property": ["r²SCAN single point with electric field gradients (12 atoms, 192 k-points): 20 s on 4 vCPUs (Intel Xeon).", "r²SCAN single point (12 atoms, 192 k-points): 29 s on 4 vCPUs (Intel Xeon).", "Together these used 3.3 vCPU-minutes."]}}